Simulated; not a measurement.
{"material": "amorphous B₅₇C₂₂H₂₁ at 1.436 g/cm³", "family": "covalent amorphous films", "design": {"base": "B", "second": "H", "second_percent": 21, "third": "C", "third_percent": 22, "fourth": null, "fourth_percent": 0, "packing": 60}, "nominal_atomic_percent": {"B": 57.0, "C": 22.0, "H": 21.0}, "method": "One cell of this glass, which learned potentials quenched from the melt and DFT then relaxed. One cell's values scatter about the glass's. Springs hindered gas molecules from forming while it was hot, and where there is Si they also hinder any O from bonding to C or H. The density is an input. So fast a quench leaves far more dangling bonds than a real film has, and the composition may really crystallise or unmix. VASP then calculated the cells in r²SCAN+rVV10 at one k-point, without spin. A cell counts as relaxed if no force is over 0.15 eV/Å. A learned potential proposes how the ions follow a strain or a field, and directions in which it slides are pinned. That can leave one cell's modulus a fifth too high. The moduli are Voigt's averages, an upper bound. Neighbours are counted within 0.4 Å of the sum of their covalent radii but not across four-membered rings, and their means are over the atoms other than hydrogen. The mean bond length averages each kind of bond's median, and leaves out bonds to hydrogen. The formation energy is from the elements' crystals and molecules, whose runs had their own cutoff and k-meshes, with no correction. The electrons' responses are plain r²SCAN's. The spectrum is of independent electrons on a finer mesh, with the empty bands raised by HSE06's shift. The index is at 633 nm, from ε∞ in a finite field, with that spectrum's dispersion. A defect's absorption can pull a cell's index below √ε∞.", "check_against_measurements": {"summary": "Against measurements on deposited films, at their measured densities, this method's mean error, and its root-mean-square error in a change, were: Young's modulus 15% high and 31% (9 cases, and 4 with no value); index 31% high and 76% (10 cases, and 7 with no value); dielectric constant κ 4% low and 23% (13 cases, and 1 with no value). Over amorphous materials of all sorts, they were 1% high and 2% for 50 bond lengths, and 1% high and 13% for 53 coordination numbers. The index did no better than predicting no change. No formation energy or thermal conductivity was compared.", "properties": {"Young's modulus": {"bar": "missed, with an error in a change of 31%, against a bar of 22% and 143% for predicting no change", "least_change_taken_as_resolved": "37%"}, "dielectric constant κ": {"bar": "missed, with an error in a change of 23%, against a bar of 15% and 40% for predicting no change", "least_change_taken_as_resolved": "27%"}, "mean bond length": {"bar": "missed, with an error in a change of 2.7% among films, against a bar of 2% and 22% for predicting no change", "least_change_taken_as_resolved": "4%"}, "mean coordination number": {"bar": "missed, with an error in a change of 13% (15% among films), against a bar of 10% and 69% for predicting no change", "least_change_taken_as_resolved": "17%"}}, "failed": {"refractive index": "an error in a change of 76%, against a bar of 3.5% and 18% for predicting no change"}}, "atoms_in_the_cell": {"B": 67, "C": 26, "H": 25}, "density_g_per_cm3": 1.436, "youngs_modulus_gpa": 111.523, "mean_coordination": 4.742, "mean_bond_length_angstrom": 1.723, "formation_energy_ev_per_atom": 0.185, "pressure_gpa": -3.147, "static_dielectric_constant": 6.682, "refractive_index": 2.6, "bulk_modulus_gpa": 65.905, "shear_modulus_gpa": 45.782, "electronic_dielectric_constant": 6.002, "hse06_gap_between_levels_at_gamma_ev": 0.909, "failures": [], "structure_from_the_learned_potential": {"cubic_cell_side_angstrom": 10.708, "positions_angstrom": {"B": [[2.941, 3.715, 9.423], [2.032, 8.548, 6.239], [1.44, 5.33, 4.778], [1.682, 5.519, 3.049], [3.051, 5.854, 7.262], [1.112, 1.324, 9.327], [0.323, 2.461, 8.113], [2.586, 2.224, 10.079], [4.53, 5.249, 7.004], [2.961, 6.125, 4.119], [3.511, 3.383, 5.169], [10.518, 10.097, 7.402], [2.96, 10.162, 4.15], [1.036, 3.82, 3.675], [0.819, 8.892, 9.746], [0.929, 0.092, 4.052], [2.177, 2.476, 8.229], [7.4, 3.934, 8.956], [0.143, 8.268, 0.399], [0.37, 6.762, 7.879], [2.221, 4.532, 8.181], [1.272, 6.24, 10.294], [3.063, 5.05, 5.561], [8.618, 8.612, 1.308], [4.966, 3.611, 7.51], [0.379, 6.634, 0.932], [2.278, 8.869, 8.652], [1.248, 3.578, 7.01], [6.132, 9.447, 1.771], [1.004, 2.186, 0.252], [1.826, 3.721, 5.428], [2.36, 0.635, 6.327], [1.145, 4.719, 9.637], [4.189, 4.787, 4.196], [10.081, 9.419, 8.895], [5.86, 7.175, 9.851], [1.591, 10.054, 7.142], [2.252, 4.066, 2.004], [0.143, 3.699, 0.004], [2.436, 1.049, 0.46], [1.942, 3.732, 0.26], [0.581, 4.85, 7.972], [3.56, 8.339, 2.518], [10.294, 5.459, 6.657], [0.953, 10.329, 8.778], [3.637, 3.319, 3.14], [10.334, 7.689, 9.165], [10.421, 5.276, 0.051], [1.418, 7.396, 9.092], [4.294, 7.781, 10.405], [10.194, 3.913, 9.059], [2.028, 7.215, 7.445], [3.916, 4.977, 8.58], [4.647, 5.914, 9.869], [8.949, 10.138, 2.807], [9.958, 8.274, 7.388], [2.359, 10.685, 1.768], [1.417, 1.571, 1.89], [0.18, 7.848, 2.296], [3.379, 5.236, 2.67], [10.355, 2.287, 9.752], [9.569, 6.77, 10.59], [0.39, 9.159, 6.095], [5.705, 8.02, 0.879], [2.354, 2.34, 4.298], [6.289, 5.571, 0.01], [0.63, 7.424, 6.304]], "C": [[7.683, 9.77, 1.85], [6.855, 6.958, 0.525], [10.256, 10.477, 1.908], [6.365, 3.115, 8.056], [4.998, 10.438, 2.348], [4.113, 7.471, 1.322], [4.833, 5.203, 0.607], [3.028, 1.865, 7.057], [4.151, 6.024, 1.52], [8.899, 4.977, 7.143], [10.136, 8.985, 1.621], [3.498, 9.967, 2.609], [4.187, 2.578, 6.487], [2.835, 8.71, 4.874], [8.798, 4.347, 8.347], [0.831, 0.271, 2.531], [8.225, 7.304, 0.558], [3.165, 7.708, 3.98], [10.576, 9.872, 4.776], [7.152, 4.244, 10.458], [2.226, 0.758, 4.778], [2.05, 2.73, 2.812], [3.724, 8.95, 9.396], [0.213, 6.134, 5.415], [0.798, 6.581, 2.405], [9.314, 9.732, 4.275]], "H": [[10.403, 1.982, 7.223], [9.117, 9.861, 9.446], [5.364, 4.956, 4.256], [3.73, 9.888, 9.962], [8.588, 9.187, 4.878], [6.881, 2.75, 7.158], [10.574, 3.615, 3.588], [4.538, 2.719, 2.651], [4.491, 9.071, 8.627], [8.002, 5.162, 6.553], [9.321, 1.714, 9.906], [6.334, 7.636, 8.861], [10.019, 0.295, 0.982], [8.854, 8.039, 6.992], [10.197, 6.378, 4.634], [9.755, 0.224, 7.049], [5.519, 5.744, 6.563], [4.989, 0.512, 1.565], [6.15, 2.193, 8.621], [7.698, 10.545, 1.047], [4.891, 1.851, 6.071], [4.697, 4.142, 0.751], [6.592, 3.42, 0.201], [5.366, 0.251, 3.238], [8.088, 4.349, 0.298]]}}, "structure_relaxed_by_dft": {"cubic_cell_side_angstrom": 10.708, "positions_angstrom": {"B": [[3.273, 3.447, 9.124], [2.029, 8.541, 6.235], [1.422, 5.353, 4.749], [1.702, 5.545, 3.04], [3.044, 5.816, 7.269], [1.139, 1.316, 9.262], [0.335, 2.355, 8.08], [2.699, 2.266, 10.141], [4.526, 5.221, 6.928], [2.97, 6.114, 4.134], [3.425, 3.372, 5.22], [10.533, 10.076, 7.424], [2.869, 10.149, 4.158], [1.004, 3.899, 3.675], [0.834, 8.902, 9.793], [0.864, 0.067, 4.056], [2.086, 2.535, 8.08], [7.444, 3.92, 8.929], [0.122, 8.373, 0.458], [0.391, 6.78, 7.875], [2.236, 4.453, 8.254], [1.247, 6.212, 10.252], [3.016, 5.025, 5.578], [8.608, 8.626, 1.345], [4.907, 3.589, 7.659], [0.434, 6.725, 0.967], [2.299, 8.912, 8.696], [1.048, 3.661, 6.988], [6.107, 9.473, 1.691], [1.052, 2.162, 0.169], [1.729, 3.748, 5.411], [2.34, 0.637, 6.31], [1.024, 4.715, 9.613], [4.158, 4.728, 4.208], [10.109, 9.423, 8.922], [5.827, 7.184, 9.864], [1.626, 10.013, 7.145], [2.2, 4.08, 1.965], [0.111, 3.692, 10.64], [2.53, 1.245, 0.663], [1.867, 3.758, 0.212], [0.639, 4.978, 7.961], [3.556, 8.294, 2.569], [10.315, 5.385, 6.607], [1.002, 10.321, 8.8], [3.608, 3.345, 3.138], [10.388, 7.678, 9.186], [10.485, 5.346, 0.058], [1.472, 7.411, 9.111], [4.36, 7.993, 10.51], [10.218, 3.767, 8.92], [2.066, 7.209, 7.447], [3.989, 4.922, 8.517], [4.745, 5.777, 9.83], [8.889, 10.19, 2.832], [9.994, 8.259, 7.418], [2.282, 0.009, 1.981], [1.397, 1.562, 1.881], [0.159, 7.872, 2.257], [3.386, 5.218, 2.667], [10.352, 2.227, 9.725], [9.524, 6.806, 10.556], [0.376, 9.149, 6.105], [5.74, 8.002, 0.86], [2.303, 2.332, 4.272], [6.361, 5.519, 0.142], [0.655, 7.421, 6.308]], "C": [[7.65, 9.813, 1.801], [6.862, 6.936, 0.57], [10.164, 10.527, 1.936], [6.395, 3.123, 8.074], [4.956, 10.407, 2.308], [4.12, 7.456, 1.368], [4.813, 5.163, 0.574], [2.987, 1.85, 6.991], [4.157, 6.022, 1.511], [8.916, 4.92, 7.094], [10.072, 9.032, 1.67], [3.475, 9.914, 2.553], [4.197, 2.54, 6.595], [2.809, 8.708, 4.854], [8.836, 4.267, 8.29], [0.743, 0.3, 2.555], [8.241, 7.316, 0.574], [3.176, 7.695, 3.981], [10.551, 9.835, 4.781], [7.227, 4.26, 10.454], [2.179, 0.766, 4.759], [2.036, 2.75, 2.798], [3.719, 9.055, 9.475], [0.21, 6.153, 5.396], [0.848, 6.641, 2.406], [9.269, 9.726, 4.286]], "H": [[10.518, 1.807, 7.162], [9.152, 9.846, 9.495], [5.337, 4.871, 4.257], [3.645, 9.99, 10.06], [8.544, 9.181, 4.901], [6.867, 2.819, 7.125], [10.551, 3.683, 3.515], [4.494, 2.713, 2.654], [4.519, 9.25, 8.747], [8.003, 5.142, 6.534], [9.329, 1.641, 9.895], [6.364, 7.654, 8.91], [9.935, 0.315, 0.99], [8.888, 8.013, 7.044], [10.174, 6.434, 4.641], [9.737, 0.182, 7.092], [5.452, 5.756, 6.413], [4.966, 0.57, 1.623], [6.254, 2.169, 8.621], [7.744, 10.572, 0.992], [4.936, 1.9, 6.089], [4.654, 4.1, 0.722], [6.72, 3.395, 0.198], [5.326, 0.121, 3.257], [8.206, 4.368, 0.23]]}}, "run_times": ["melt and quenches on learned NEPs in LAMMPS, and an anneal on PET-MAD-S 1.6, 6 runs (115 to 118 atoms): 3,182 to 7,133 s each on 4 vCPUs (AMD EPYC, Intel Xeon).", "r²SCAN+rVV10 relaxation in VASP, 6 runs (115 to 118 atoms): 989 to 2,804 s each on 16 vCPUs (AMD EPYC, Intel Xeon).", "r²SCAN response to a field in VASP, 3 runs (115 to 118 atoms): 1,107 to 1,771 s each on 16 vCPUs (AMD EPYC, Intel Xeon).", "r²SCAN response to a field in VASP (again, by damped steps, as the Born charges had missed their sum rule), with no result: 8,828 s on 16 vCPUs (AMD EPYC).", "r²SCAN+rVV10 force constants in VASP, 3 runs (115 to 118 atoms): 470 to 1,118 s each on 16 vCPUs (AMD EPYC, Intel Xeon).", "r²SCAN+rVV10 elastic constants in VASP, 6 runs (115 to 118 atoms): 1,129 to 2,605 s each on 16 vCPUs (AMD EPYC, Intel Xeon).", "HSE06 levels in VASP, 4 runs (115 to 118 atoms): 66 to 97 s each on 16 vCPUs (AMD EPYC, Intel Xeon).", "r²SCAN optical spectrum in VASP, 4 runs (115 to 118 atoms): 299 to 570 s each on 16 vCPUs (AMD EPYC).", "r²SCAN response to a field in VASP (again, by damped steps, as the Born charges had missed their sum rule), 2 runs (115 to 118 atoms): 3,494 to 8,512 s each on 16 vCPUs (AMD EPYC, Intel Xeon).", "r²SCAN response to a field in VASP, with no result: 55 s on 16 vCPUs (Intel Xeon)."]}